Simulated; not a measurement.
{"formula": "YPtZn4", "space_group": "Cmcm", "property": "optical response and colour of a metal", "method": {"name": "r²SCAN", "program": "dft", "known_error": "In our tests on 21 metals, its reflectance near 633 nm missed the measured one by 4 percentage points in the median, but by 19 to 28 in copper, TiN and AuAl₂, and in an earlier test by 38 in VN."}, "notes": ["The spectrum is that of independent particles, without local fields or spin–orbit coupling. The free electrons' damping isn't calculated, but taken as 0.1 eV. The transitions between bands are smeared by 0.1 eV, and their lifetimes, which would smooth peaks and dips, are left out.", "A reflectance is a flat surface's at normal incidence, and the colour is that of its mirror reflection in daylight. They and ε are means over polarisations. The film is free-standing and has that mean ε, and the sunlight is AM1.5G. The sphere is far smaller than the wavelength, and a value for a range is a mean over photon energy.", "The lowest plasmon is taken as the first energy at which ε₁ rises through zero with an ε₂ under 2, or under 5 if that zero is sharp. The strongest peak of energy loss can lie far higher. Over 8 eV ε₁ often grazes zero, so the plasmon can be many eV wide, and another zero could have counted. Its energy hasn't been tested against measurement."], "values": {"unscreened_plasma_energy_of_free_electrons_eV": 4.84, "least_unscreened_plasma_energy_over_polarisations_eV": 3.93, "polarisation_of_plasmon_and_onset": "along a", "lowest_plasmon_eV": 13.36, "interband_onset_eV": null, "reflectance_percent": {"450 nm": 57, "550 nm": 69, "633 nm": 73, "650 nm": 74}, "permittivity_at_633_nm": {"ε1": -15, "ε2": 15}, "interband_ε2": {"0.5 eV": 124, "0.75 eV": 78, "1 eV": 54, "1.25 eV": 35, "1.5 eV": 26, "2 eV": 14, "3 eV": 8.3, "5 eV": 5.5}, "plasmonic_quality_−ε1/ε2_at_633_nm": 1.0, "colour_CIELAB": {"L*": 87, "a*": -1, "b*": 10, "C*": 10}, "sunlight_absorbed_by_an_opaque_piece_percent": 27, "daylight_through_a_10_nm_film_percent": 30, "width_of_hyperbolic_range_eV": 0.0, "absorption_of_a_small_sphere_in_water_um2_per_um3": {"400 to 700 nm": 22, "700 to 1350 nm": 2.9}, "mean_interband_ε2_from_800_to_2500_nm": 58}, "structure": {"cell": {"a": 4.033, "b": 15.59, "c": 6.664}, "sites": [["Y", "4c", 0, 0.377, 0.25], ["Pt", "4c", 0, 0.7353, 0.25], ["Zn", "4a", 0, 0, 0], ["Zn", "4c", 0, 0.57, 0.25], ["Zn", "8f", 0, 0.1697, 0.0601]], "relaxed_in": "r²SCAN", "starting_structure": "a calculated one from the Alexandria database"}, "ground_state": {"method": "r²SCAN", "program": "dft", "energy_above_hull_meV_per_atom": 101, "magnetic_order": "none"}, "notes_on_the_results": {"notes": ["The free electrons' plasma energy is 4.84 eV (6.0 along a, 4.3 along b and 3.9 along c). The plasmon is given for light polarised along a, where the crystal conducts best. With the transitions between bands, the lowest plasmon lies at 13.36 eV, where that polarisation's ε₁ rises through zero and ε₂, with the free electrons' part, is 0.87.", "For light polarised along a, the ε₂ of the transitions between bands is already over 1 at 0.3 eV, the lowest energy that is looked at, so no onset is given. A clear window, in which it stays under 1 just above the plasmon, is looked for only where the plasmon lies under 5 eV.", "At 633 nm, depending on the polarisation, it reflects 79% along a, 72% along b and 69% along c, a contrast of 10 points.", "The absorption of a small sphere of it in water has no strong, clear peak between 0.5 and 5 eV, but rises to 92 μm² per μm³ by 5 eV. The sphere's plasmon needs ε₁ near −3.5 and a small ε₂.", "From 3.70 eV to 3.94 eV, ε₁ is negative for one polarisation and positive for another. But to count as hyperbolic it has to be larger in size than ε₂ in both, and no such range is 0.05 eV wide. Within that stretch it comes nearest at 3.84 eV, where ε is −2.5 + 6.5i along a, 0.36 + 8.8i along b and −4.2 + 8.9i along c."]}, "run_times": {"this_property": ["r²SCAN single point with independent-particle optics (12 atoms, 360 k-points, 180-point k-mesh for the optics, 162 bands, k·p interpolation between the k-points): 2.2 min on 4 vCPUs (AMD EPYC)."]}}